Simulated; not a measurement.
{"formula": "Pu2Rh3Ga", "space_group": "R-3m", "property": "orbital make-up of the electronic states", "method": {"name": "r²SCAN, with Löwdin's projections of the states", "program": "our DFT code", "known_error": "In our tests on 61 crystals, our DFT code and VASP agreed within 0.05 eV on a centre and 1 point on a share nine times in ten, but another choice of orbitals often changes a share by 10 to 60% of itself, and typically moves a centre by 0.1 eV, or by 0.3 for an early metal's d and 0.7 for a metal's p."}, "notes": ["Our DFT code projects the states on free atoms' orbitals, made orthogonal by Löwdin's method, and our own script averages over energy, so counts and shares are approximate.", "A shell's centre is the mean energy of the middle 80% of its filled states, over all its element's atoms, and its marks are the means around their 10% and 90% points. Its count includes its share of the bonds, so a formally empty shell has one too.", "Energies are from the Fermi level, and states are counted down to −12 eV, or −17 for Pu 6d, Ga 4s and Ga 4p. A shell may have gaps between its marks, so its centre is a mean and needn't be a level. Weight in a distant band can pull a mark far out, and the centre too.", "In reality the 5f states of Pu are much changed by spin–orbit coupling and by correlation, which are left out, so their figures are only a rough guide.", "Densities of states are of both spins, and are converged to about 5%, except beside narrow peaks and in dips. Those at the Fermi level are averaged over about 0.1 eV, so beside a steep edge they take in its tail.", "The rest of the states lies in shells that aren't named, such as most elements' outer s, or in no orbital, as between the atoms. Most metals' empty p shells aren't projected on, so their neighbours' counts and shares take in part of that weight.", "The d shell of Pu is wide enough to take in part of the neighbours' states, so its weight in the filled states and at the Fermi level can be too high.", "The remaining notes are on the crystal's structure and ground state.", "A partly filled 5f shell has several states in r²SCAN, and a calculation can end in one that is up to 0.1 eV per atom above the lowest, with another gap and another ranking of the magnetic orders. In our tests, r²SCAN's volumes for metals with moments on plutonium ran from 6% too small to 10% too large.", "The ground state's moments on plutonium are the spins alone, without the orbital moments that spin–orbit coupling brings. The real moments on plutonium, and their order, may be quite different, and in many such metals they vanish.", "DFT can miss strong correlation in the 5f bands of plutonium, so the real states at the Fermi level may be quite different.", "r²SCAN can give a metal moments that are too large, or that the real one lacks, and can choose the wrong order."], "caution": "The crystal's structure or ground state is in some doubt; see the notes after the results.", "values": {"filled_shells": {"Pu 6d": {"electrons_per_atom": 2.3, "centre_eV": -2.9, "lower_mark_eV": -5.6, "upper_mark_eV": -0.7}, "Pu 5f": {"electrons_per_atom": 5.3, "centre_eV": -1.29, "lower_mark_eV": -2.6, "upper_mark_eV": -0.4}, "Rh 4d": {"electrons_per_atom": 8.2, "centre_eV": -2.61, "lower_mark_eV": -4.2, "upper_mark_eV": -1.0}, "Ga 4s": {"electrons_per_atom": 1.0, "centre_eV": -7.44, "lower_mark_eV": -8.3, "upper_mark_eV": -4.1}, "Ga 4p": {"electrons_per_atom": 2.0, "centre_eV": -3.15, "lower_mark_eV": -4.9, "upper_mark_eV": -0.7}}, "states_at_the_fermi_level_per_eV_per_atom": 0.75, "mean_states_per_eV_per_atom_in_ranges_from_the_fermi_level": {"−1.5 to 0 eV": 1.54, "−0.3 to 0 eV": 0.85, "0 to 0.3 eV": 1.23, "0 to 1.5 eV": 0.89}, "shares_at_the_fermi_level_percent": {"Pu 5f": 59, "Rh 4d": 19, "Pu 6d": 12, "Ga 4p": 4, "the rest": 6}, "states_at_the_fermi_level_per_eV_per_atom_of_its_element": {"Pu 6d": 0.28, "Pu 5f": 1.32, "Rh 4d": 0.28, "Ga 4s": 0.015, "Ga 4p": 0.16}}, "structure": {"cell": {"a": 5.61, "c": 11.771}, "sites": [["Pu", "6c", 0, 0, 0.3729], ["Rh", "9d", 0.5, 0, 0.5], ["Ga", "3a", 0, 0, 0]], "relaxed_in": "r²SCAN", "starting_structure": "a calculated one from the Alexandria database"}, "ground_state": {"method": "r²SCAN", "program": "our DFT code", "energy_above_hull_meV_per_atom": 0, "magnetic_order": "ferromagnetic", "kind_of_order_is_decided_in_this_method": false}, "notes_on_the_results": {"notes": ["Within 1.5 eV of the Fermi level the density of states, per eV and atom and averaged over about 0.1 eV, is highest (2.59) at −1.45 eV. Within 1.5 eV of the Fermi level it is lowest (0.56) at +1.25 eV.", "The remaining notes are on the crystal's structure and ground state.", "A distortion to a lower symmetry strains the crystal by up to 0.3% and shifts atoms by up to 0.02 Å, which is averaged out in the structure that is given.", "Spin–orbit coupling takes the ground state's density of states at the Fermi level from 0.75 to 1.20 per eV per atom. So large a change may come from a sharp peak, and is then unreliable."]}, "run_times": {"this_property": ["Our DFT code, r²SCAN single point with density of states, with its SCF unconverged (24 atoms, 140 k-points, 702-point k-mesh for the density of states, spin-polarised): 14 min on 16 vCPUs (Intel Xeon).", "Our DFT code, r²SCAN single point with density of states (24 atoms, 140 k-points, 702-point k-mesh for the density of states, spin-polarised): 31 min on 32 vCPUs (Intel Xeon).", "Together these used 20 vCPU-hours."]}}